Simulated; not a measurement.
{"material": "amorphous SiO₂/largely crystalline HfO₂ with an oxide layer of 75% Ga and 25% C", "family": "dipole layers between amorphous silica and largely crystalline hafnia", "design": {"dopant": "C", "codopant": "Ga", "share": 75}, "added_cations_1e14_per_cm2": {"C": 1.81, "Ga": 5.44}, "method": "Learned potentials made this structure. NEP89 quenched the two films, and PET-MAD relaxed them, and then, with every mass set to 25 u, melted the middle of the stack at 5000 K, held it at 3200 K for 4.5 ps, cooled it to 1400 K in 9 ps and then to 100 K, and relaxed it. r²SCAN at 500 eV (PAW, Γ point, dipole correction) then relaxed it for up to 12 steps, towards 0.12 eV/Å. Atoms tagged 0 stayed where the potentials put them, and those tagged 2 moved as one body. The undoped stacks' and crystalline oxides' values were calculated beforehand in the DFT code, with the same PAW files. A threshold shift is the vacuum step of a blank, which is the same stack with a layer of HfO₂, less this stack's. In trials with C alone, no chain of bonds joined the silica to the hafnia in 12 of 16 cells. The shift of such a cell is that of two separate faces with the oxide between them, and not of a bonded gate stack. About half of the carbon was free CO₂.", "check_against_measurements": "This method missed its check: for six elements, differences between mean shifts were 0.32 V off, where 0.25 was allowed and predicting no change gives 0.44. That supports a large change's direction, and not its size. The other quantities are unchecked. No measured shift was compared for C. No measured shift was compared for Ga.", "limits": "There is no silicon channel, gate metal or fixed charge, and the layer was put at the interface by hand. The potentials have no explicit long-range electrostatics. PET-MAD's energies favour large dipoles more than r²SCAN's do, so it probably exaggerates differences between layers. The slab's free faces can set its gap. The melt's height is fixed by an assumed volume for each oxide, which the added thickness mostly repeats.", "note": "This is one small glass. Its step scatters from glass to glass by 0.6 to 1.2 V, depending on the layer, so only the mean of many is a prediction. A state's shares are as the DFT code divides it among the atoms, and another division would give other shares.", "zero_of_the_shifts": "The blank only adds HfO₂ to HfO₂, which should shift nothing, yet its vacuum step lies 0.26 ± 0.05 V from that of the stack with no layer, for an unknown cause. So the zero of these shifts is unsure by about that much, and those from the blank were mostly more negative than the measured ones.", "threshold_shift_of_all_cells_V": {"mean": 0.051, "standard_error": 0.082, "cells": 126, "mean_from_the_stack_with_no_layer": 0.314}, "r2SCAN": {"vacuum_step_hafnia_less_silica_eV": 0.351, "slab_gap_eV": 3.126, "highest_filled_state_shares": {"O": 0.94, "Si": 0.0, "Hf": 0.06, "Ga": 0.0, "C": 0.0}, "lowest_empty_state_shares": {"O": 0.57, "Si": 0.27, "Hf": 0.01, "Ga": 0.14, "C": 0.0}, "threshold_shift_V": -0.805, "largest_force_left_eV_per_angstrom": 0.169, "dopants": {"C": {"effective_coordination_number": 2.46, "oxygen_bond_angstrom": 1.222, "share_of_its_oxygens_on_Si": 0.0, "share_of_its_oxygens_on_Hf": 0.4}, "Ga": {"effective_coordination_number": 4.25, "oxygen_bond_angstrom": 1.892, "share_of_its_oxygens_on_Si": 0.39, "share_of_its_oxygens_on_Hf": 0.57}}, "Si_O_Si_bridges": 38, "oxygens_on_one_Si": 19, "O_O_bonds": 0}, "structure_from_the_learned_potentials": {"cell_angstrom": [10.5, 10.5, 30.0], "elements": "O O Si Si Si O O O Si O O Si O O Si O Si O Si Si O O O O O Si O Si O O O O Si O Si Si O O Si O O O O Si O O O O O O Si O O Si O O O O O O Si O Si O Si Si O O O Si Si O O O O O O O Hf O O Hf O Hf O Hf Hf O Hf O Hf Hf O O Hf O O O Hf O O O O O O Hf O O Hf O O Hf O O Hf O Hf O Hf O Hf Hf Hf O Hf O Hf O O O Hf O O O O O O O O O Hf O O Hf O O O O Ga O O Ga O O C O O Ga C O O Ga O Ga Ga", "tags": "111000111001100110111010000111100000001000100111101011110011111010111000221111211121221112211211222122211221112111112111122122111212121122111112111111111111111111111", "positions_angstrom": [[9.322, 10.231, 18.707], [10.369, 3.919, 11.237], [0.406, 5.517, 11.375], [5.177, 0.056, 7.235], [10.236, 8.836, 7.62], [8.065, 0.122, 8.934], [8.047, 3.702, 15.467], [1.682, 0.943, 11.074], [9.594, 2.491, 11.671], [1.141, 4.42, 8.014], [4.697, 5.555, 6.054], [4.803, 4.414, 9.821], [9.657, 1.034, 10.76], [2.021, 5.082, 5.649], [1.091, 3.98, 6.448], [5.144, 4.078, 15.179], [4.826, 0.57, 16.283], [6.965, 6.523, 7.197], [9.141, 10.15, 10.064], [5.496, 7.028, 11.392], [1.061, 6.067, 9.936], [5.476, 10.496, 8.798], [8.11, 6.909, 9.566], [4.266, 1.364, 6.835], [8.49, 2.088, 7.205], [3.159, 6.142, 6.18], [2.283, 10.496, 5.864], [5.161, 9.669, 10.127], [3.051, 7.509, 14.722], [5.91, 0.012, 11.251], [5.453, 8.103, 10.123], [9.384, 10.019, 6.824], [2.674, 8.983, 6.378], [4.204, 9.258, 6.955], [2.622, 1.268, 6.848], [8.585, 3.684, 6.861], [8.774, 4.814, 8.041], [2.877, 6.382, 7.767], [2.438, 0.411, 9.837], [6.706, 0.15, 6.628], [2.934, 7.616, 5.496], [1.292, 8.655, 7.209], [3.431, 8.167, 17.031], [8.154, 0.487, 7.356], [1.854, 2.555, 6.269], [8.629, 9.035, 11.138], [3.203, 4.568, 9.603], [10.345, 2.036, 13.049], [4.307, 7.406, 12.373], [9.471, 7.399, 7.428], [9.03, 4.997, 15.466], [7.084, 4.106, 6.27], [7.027, 7.152, 11.956], [3.347, 1.646, 13.83], [7.99, 2.724, 11.739], [5.552, 7.114, 15.629], [10.009, 3.853, 6.015], [5.543, 4.683, 8.418], [4.832, 9.667, 15.431], [9.619, 6.497, 11.647], [8.39, 7.384, 11.096], [5.197, 2.946, 10.386], [4.296, 8.134, 15.644], [2.164, 1.002, 8.407], [6.968, 6.836, 16.381], [2.068, 5.464, 8.83], [5.334, 5.512, 10.865], [3.486, 9.792, 10.14], [2.553, 3.084, 13.776], [8.352, 6.4, 8.06], [6.032, 5.204, 6.944], [10.206, 9.215, 9.201], [9.299, 3.351, 22.86], [1.793, 10.212, 22.241], [9.769, 1.688, 20.777], [10.444, 10.086, 15.579], [3.093, 7.991, 20.775], [4.421, 3.472, 19.935], [3.235, 8.612, 22.689], [0.456, 7.91, 15.091], [7.511, 4.609, 20.754], [6.432, 3.363, 16.507], [9.877, 8.695, 24.504], [5.743, 3.803, 21.475], [1.824, 1.617, 24.166], [3.004, 1.575, 22.503], [7.803, 8.784, 18.959], [4.864, 5.732, 21.681], [1.868, 7.102, 16.653], [4.053, 3.394, 22.656], [8.61, 1.432, 22.655], [8.509, 1.704, 19.068], [2.833, 5.358, 16.667], [6.734, 4.768, 23.4], [5.852, 10.364, 21.437], [4.683, 1.79, 12.988], [9.69, 7.045, 22.618], [7.136, 7.758, 24.431], [5.861, 6.632, 23.479], [1.503, 0.486, 18.677], [9.804, 10.187, 22.364], [1.428, 3.567, 22.366], [1.904, 8.663, 24.319], [6.768, 2.091, 21.926], [1.654, 6.452, 18.567], [0.55, 6.938, 24.079], [1.647, 6.827, 22.381], [4.363, 0.919, 20.582], [3.394, 4.94, 18.764], [2.334, 5.05, 20.6], [1.816, 5.042, 24.389], [3.4, 1.753, 19.037], [10.167, 4.802, 14.34], [6.052, 8.728, 19.948], [8.252, 5.084, 18.959], [8.592, 7.017, 19.268], [8.643, 5.255, 22.62], [6.906, 5.498, 17.375], [0.738, 3.568, 20.442], [4.241, 0.474, 17.766], [1.021, 6.871, 20.42], [2.947, 5.188, 22.68], [0.435, 3.4, 24.06], [4.725, 6.268, 19.006], [8.306, 8.555, 23.026], [9.819, 1.435, 24.348], [0.607, 0.045, 20.515], [9.648, 3.563, 19.112], [3.768, 1.568, 15.434], [7.303, 10.348, 23.024], [3.333, 3.703, 15.742], [9.84, 5.226, 24.401], [9.753, 4.998, 16.986], [5.32, 8.403, 22.242], [7.403, 6.974, 22.063], [0.295, 8.655, 20.277], [3.865, 6.778, 23.741], [4.231, 0.036, 22.927], [7.352, 0.303, 20.022], [9.725, 1.784, 17.355], [6.168, 1.902, 11.736], [1.966, 1.78, 20.734], [7.23, 3.105, 18.414], [0.611, 10.285, 23.954], [10.195, 5.306, 20.844], [1.714, 3.37, 18.639], [8.167, 6.389, 15.349], [1.415, 8.5, 12.138], [0.639, 3.26, 14.144], [2.423, 0.358, 13.741], [7.372, 0.727, 13.506], [0.16, 0.174, 17.44], [6.227, 1.37, 16.249], [1.246, 3.045, 15.895], [7.633, 10.173, 13.932], [0.445, 8.651, 17.155], [7.906, 9.143, 14.354], [2.547, 7.239, 12.883], [0.231, 8.874, 15.857], [7.299, 8.232, 17.158], [4.136, 3.232, 17.533], [1.453, 10.198, 12.453], [1.586, 5.702, 12.472], [4.873, 7.346, 20.471], [0.207, 3.389, 17.376]]}, "structure_after_r2SCAN": {"cell_angstrom": [10.5, 10.5, 30.0], "elements": "O O Si Si Si O O O Si O O Si O O Si O Si O Si Si O O O O O Si O Si O O O O Si O Si Si O O Si O O O O Si O O O O O O Si O O Si O O O O O O Si O Si O Si Si O O O Si Si O O O O O O O Hf O O Hf O Hf O Hf Hf O Hf O Hf Hf O O Hf O O O Hf O O O O O O Hf O O Hf O O Hf O O Hf O Hf O Hf O Hf Hf Hf O Hf O Hf O O O Hf O O O O O O O O O Hf O O Hf O O O O Ga O O Ga O O C O O Ga C O O Ga O Ga Ga", "tags": "111000111001100110111010000111100000001000100111101011110011111010111000221111211121221112211211222122211221112111112111122122111212121122111112111111111111111111111", "positions_angstrom": [[8.856, 10.304, 18.936], [10.445, 3.91, 11.393], [0.386, 5.589, 11.434], [5.177, 0.056, 7.235], [10.236, 8.836, 7.62], [8.065, 0.122, 8.934], [7.789, 3.732, 15.673], [1.673, 1.278, 11.038], [9.669, 2.452, 11.698], [1.141, 4.42, 8.014], [4.697, 5.555, 6.054], [4.792, 4.487, 9.833], [9.67, 0.998, 10.78], [2.021, 5.082, 5.649], [1.091, 3.98, 6.448], [4.846, 4.244, 15.525], [4.569, 0.68, 16.522], [6.965, 6.523, 7.197], [9.128, 10.121, 10.064], [5.361, 7.155, 11.439], [1.056, 6.033, 9.958], [5.476, 10.496, 8.798], [8.042, 6.909, 9.55], [4.266, 1.364, 6.835], [8.49, 2.088, 7.205], [3.159, 6.142, 6.18], [2.283, 10.496, 5.864], [5.111, 9.804, 10.19], [2.89, 7.746, 14.808], [5.821, 0.202, 11.311], [5.413, 8.245, 10.192], [9.384, 10.019, 6.824], [2.674, 8.983, 6.378], [4.204, 9.258, 6.955], [2.622, 1.268, 6.848], [8.585, 3.684, 6.861], [8.774, 4.814, 8.041], [2.877, 6.382, 7.767], [2.421, 0.577, 9.901], [6.706, 0.15, 6.628], [2.934, 7.616, 5.496], [1.292, 8.655, 7.209], [3.306, 8.16, 17.195], [8.154, 0.487, 7.356], [1.854, 2.555, 6.269], [8.545, 9.024, 11.106], [3.193, 4.533, 9.569], [10.479, 1.827, 13.045], [4.152, 7.579, 12.378], [9.471, 7.399, 7.428], [8.838, 4.975, 15.547], [7.084, 4.106, 6.27], [6.925, 7.174, 11.962], [3.413, 1.872, 13.908], [8.085, 2.702, 11.862], [5.39, 7.204, 15.705], [10.009, 3.853, 6.015], [5.543, 4.683, 8.418], [4.686, 9.78, 15.678], [9.514, 6.467, 11.606], [8.286, 7.379, 11.092], [5.274, 3.069, 10.457], [4.135, 8.236, 15.786], [2.164, 1.002, 8.407], [6.793, 6.892, 16.486], [2.068, 5.464, 8.83], [5.182, 5.668, 10.835], [3.456, 9.959, 10.234], [2.414, 3.196, 13.94], [8.352, 6.4, 8.06], [6.032, 5.204, 6.944], [10.206, 9.215, 9.201], [8.737, 3.446, 23.079], [1.231, 10.307, 22.461], [9.215, 1.813, 20.975], [10.057, 10.132, 15.751], [2.586, 8.026, 20.99], [3.889, 3.518, 20.19], [2.674, 8.707, 22.909], [0.243, 7.988, 15.294], [7.004, 4.68, 21.037], [6.187, 3.514, 16.751], [9.316, 8.791, 24.724], [5.187, 3.882, 21.73], [1.262, 1.712, 24.386], [2.443, 1.671, 22.723], [7.293, 8.889, 19.143], [4.314, 5.813, 21.916], [1.654, 7.233, 16.861], [3.491, 3.489, 22.875], [8.049, 1.528, 22.875], [8.018, 1.797, 19.245], [2.421, 5.419, 16.836], [6.172, 4.863, 23.62], [5.314, 10.46, 21.645], [4.798, 2.237, 13.191], [9.128, 7.141, 22.838], [6.574, 7.854, 24.65], [5.299, 6.727, 23.699], [1.022, 0.57, 18.905], [9.242, 10.282, 22.584], [0.867, 3.663, 22.586], [1.343, 8.759, 24.539], [6.182, 2.162, 22.154], [1.354, 6.617, 18.754], [-0.012, 7.033, 24.299], [1.085, 6.923, 22.6], [3.806, 0.943, 20.765], [2.954, 4.999, 18.998], [1.816, 5.128, 20.8], [1.254, 5.138, 24.608], [2.884, 1.792, 19.22], [9.862, 4.595, 14.324], [5.527, 8.835, 20.136], [7.835, 5.192, 19.338], [8.045, 7.168, 19.573], [8.082, 5.351, 22.84], [6.699, 5.598, 17.533], [0.237, 3.67, 20.625], [3.749, 0.57, 17.891], [0.608, 6.996, 20.585], [2.385, 5.284, 22.9], [-0.126, 3.495, 24.28], [4.345, 6.267, 19.269], [7.744, 8.65, 23.246], [9.258, 1.53, 24.567], [0.067, 0.158, 20.736], [9.199, 3.653, 19.235], [3.674, 1.695, 15.532], [6.741, 10.444, 23.243], [3.031, 3.768, 15.987], [9.278, 5.321, 24.62], [9.686, 5.045, 16.962], [4.758, 8.499, 22.462], [6.827, 7.072, 22.278], [-0.147, 8.758, 20.488], [3.304, 6.874, 23.961], [3.67, 0.131, 23.147], [6.85, 0.415, 20.222], [9.296, 1.841, 17.544], [6.184, 2.048, 11.855], [1.418, 1.883, 20.952], [6.766, 3.277, 18.714], [0.05, 10.38, 24.173], [9.658, 5.442, 20.904], [1.256, 3.44, 18.84], [7.981, 6.386, 15.454], [1.214, 8.958, 12.338], [0.508, 3.177, 14.304], [2.701, 0.526, 13.511], [7.223, 0.797, 13.716], [-0.307, 0.21, 17.654], [5.971, 1.473, 16.683], [0.986, 2.91, 16.066], [7.374, 10.185, 14.055], [0.186, 8.775, 17.343], [7.547, 9.097, 14.382], [2.368, 7.628, 12.966], [-0.05, 8.953, 16.041], [7.092, 8.286, 17.285], [3.656, 3.278, 17.793], [1.218, 10.718, 12.58], [1.474, 6.019, 12.542], [4.395, 7.426, 20.696], [-0.138, 3.392, 17.504]]}, "run_times": ["melt and quench of 2 cells with the learned potential PET-MAD, 64 runs (165 atoms): 2,053 to 5,381 s each on 4 vCPUs (AMD EPYC, Intel Xeon).", "r²SCAN relaxation, 126 runs (165 atoms): 139 to 1,157 s each on 16 vCPUs (AMD EPYC, Intel Xeon).", "HSE06 single point, 4 runs (165 atoms): 400 to 751 s each on 16 vCPUs (AMD EPYC, Intel Xeon)."]}